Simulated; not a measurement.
{"material": "AlN with La on 33.3% of the cation sites, as a (0001) film at +3% biaxial strain", "series": ["AlN with 16 X on cation sites, in a cell of 48 formula units, as a film at +3% strain: the element X changes", "AlN with n La on cation sites, in a cell of 48 formula units, as a film at +3% strain: the number n changes", "AlN with 16 La on cation sites, in a cell of 48 formula units, as a film: the strain changes"], "method": "Plane-wave PAW DFT in our DFT code, with static nuclei, in a neutral periodic cell of 48 formula units, Al32La16N48. Structures were searched with the learned potential PET-MAD, which also proposed the steps, and relaxed on r²SCAN+rVV10's forces at the k-point (¼, ¼, ¼). Values in r²SCAN, PBEsol and LDA are each relaxed again in that functional, on its own lattice, and HSE06's are single points on the r²SCAN+rVV10 structures. Energies, gaps and charges are taken on four k-points that include Γ, after a search for lower electronic states, which also tries spin in the main method, and in the others if the gap is narrow. A gap is between the last filled and the first empty level there, a defect's included. The smooth cutoff is centred at 570 eV, or 510 eV in HSE06. The film is a bulk cell with no surfaces, whose plane is held at this strain from the same composition's stress-free wurtzite phase (positive is tensile). Its height is free. The cations are in one fixed quasi-random arrangement. Coordinations are Hoppe's effective ones, with their weighted bond lengths. The dopants' and vacancies' sites aren't searched again in the reversed state, so it can differ in energy.", "known_errors": ["The checks against measurements give mean differences, for r²SCAN+rVV10 unless another method is named. Our marks were set beforehand. A value's is in brackets, and changes between compositions or stresses have to be within 50% of their size, with 80% going the right way.", "The polarisation, against the remanent one of AlScN, AlBN, AlYN, AlGdN, GaScN and ZnMgO films: 7% off on 15 values (mark 10%); the changes are 37% off; 6 of 6 go the right way. This met our marks.", "The steepest slope of a uniform reversal's energy against its polarisation, in stress-free cells, against alloy films' coercive fields: 4.0 times as large on 9 values (mark 50%). This missed our marks. In clamped AlScN it's 6 times. Films switch by nuclei and moving walls.", "That slope's relative changes, against those of coercive fields: the changes are 39% off; 12 of 14 go the right way. This met our marks.", "Barriers have no measured values. Other dopants weren't checked, nor the effects of vacancies.", "VASP's r²SCAN+rVV10 differs by 1% on 6 barriers (of 228 meV per formula unit on average).", "In undoped crystals, on 24 barriers (of 409 meV per formula unit on average), the differences from the RPA are 3% for r²SCAN+rVV10, 4% for r²SCAN, 8% for PBEsol, 4% for LDA and 2% for HSE06.", "The free path is searched twice, the second time harder, and the lower sound one is kept. ", "Our DFT code warns that the Berry phases' mesh is coarse, but 2×2×4 k-points changed 7 polarisations by 0.2% at most.", "Another quasi-random arrangement of the dopants changed 12 uniform barriers by 4% on average, and 19 meV per formula unit at most."], "starting_state": {"r²SCAN+rVV10": {"a_A": 3.479, "c_A": 5.265, "c_over_a": 1.514, "mean_u": 0.3939, "least_and_most_buckling_of_a_column_A": [0.15, 0.8], "volume_per_cation_site_A3": 27.59, "by_element": {"Al": {"coordination": 3.8, "bond_A": 1.945, "bader_charge_e": 2.46}, "La": {"coordination": 4.1, "bond_A": 2.398, "bader_charge_e": 1.81}, "N": {"coordination": 3.0, "bond_A": 1.973, "bader_charge_e": -2.25}}, "mean_stress_in_the_plane_GPa": 6.0}, "gap_eV": {"r²SCAN+rVV10": 2.07, "HSE06": 2.83}}, "uniform_reversal": {"by the layered hexagonal structure": {"motion": "Each buckled layer flattens, and buckles the other way.", "no_band_to_a_reversed_state": "In r²SCAN+rVV10 the reversed state had 1 of its 24 columns turn back. It ended with a mean buckling of 0.57 Å the reversed way, 1 column flat, and its atoms 0.44 Å rms sideways from their sites."}}, "run_times": ["one route's r²SCAN+rVV10 relaxations and elastic bands in our DFT code, with starts and steps from PET-MAD (96 atoms): 889 s on 8 vCPUs (Intel Xeon).", "r²SCAN+rVV10 single points in our DFT code, with a search for lower electronic states and Bader charges (96 atoms): 215 s on 8 vCPUs (AMD EPYC).", "the phases, bands and saddle relaxed again in r²SCAN, in our DFT code, with steps from PET-MAD (96 atoms): 365 s on 8 vCPUs (Intel Xeon).", "r²SCAN single points in our DFT code, with a search for lower electronic states (96 atoms): 41 s on 8 vCPUs (Intel Xeon).", "the phases, bands and saddle relaxed again in PBEsol, in our DFT code, with steps from PET-MAD (96 atoms): 193 s on 8 vCPUs (Intel Xeon).", "PBEsol single points in our DFT code, with a search for lower electronic states (96 atoms): 33 s on 8 vCPUs (Intel Xeon).", "the phases, bands and saddle relaxed again in LDA, in our DFT code, with steps from PET-MAD (96 atoms): 93 s on 8 vCPUs (AMD EPYC).", "LDA single points in our DFT code, with a search for lower electronic states (96 atoms): 27 s on 8 vCPUs (Intel Xeon).", "HSE06 single points in our DFT code, with a search for lower electronic states (96 atoms): 234 s on 16 vCPUs (Intel Xeon)."]}